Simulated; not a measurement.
{"formula": "ScCr2GeS6", "space_group": "R3", "property": "orbital make-up of the electronic states", "method": {"name": "r²SCAN, with Löwdin's projections of the states", "program": "our DFT code", "known_error": "In our tests on 61 crystals, our DFT code and VASP agreed within 0.05 eV on a centre and 1 point on a share nine times in ten, but another choice of orbitals often changes a share by 10 to 60% of itself, and typically moves a centre by 0.1 eV, or by 0.3 for an early metal's d and 0.7 for a metal's p."}, "notes": ["Our DFT code projects the states on free atoms' orbitals, made orthogonal by Löwdin's method, and our own script averages over energy, so counts and shares are approximate.", "A shell's centre is the mean energy of the middle 80% of its filled states, over all its element's atoms, and its marks are the means around their 10% and 90% points. Its count includes its share of the bonds, so a formally empty shell has one too.", "Energies are from the Fermi level, and states are counted down to −17 eV. A shell may have gaps between its marks, so its centre is a mean and needn't be a level. Weight in a distant band can pull a mark far out, and the centre too.", "Densities of states are of both spins, and are converged to about 5%, except beside narrow peaks and in dips. Those at the Fermi level are averaged over about 0.1 eV, so beside a steep edge they take in its tail.", "The rest of the states lies in shells that aren't named, such as most elements' outer s, or in no orbital, as between the atoms. Most metals' empty p shells aren't projected on, so their neighbours' counts and shares take in part of that weight.", "The d shell of Sc is wide enough to take in part of the neighbours' states, so its weight in the filled states and at the Fermi level can be too high.", "The remaining notes are on the crystal's structure and ground state.", "Without a U, r²SCAN can turn an insulating sulfide or selenide with moments into a metal, as r²SCAN did GaV₄S₈ in our tests, though most such metals had no gap in HSE06 either.", "r²SCAN can give a metal moments that are too large, or that the real one lacks, and can choose the wrong order."], "values": {"filled_shells": {"Sc 3d": {"electrons_per_atom": 1.6, "centre_eV": null, "lower_mark_eV": null, "upper_mark_eV": -1.6}, "Cr 3d": {"electrons_per_atom": 4.7, "centre_eV": -3.15, "lower_mark_eV": -6.1, "upper_mark_eV": -1.6}, "Ge 4s": {"electrons_per_atom": 1.6, "centre_eV": -8.22, "lower_mark_eV": -14.8, "upper_mark_eV": -0.8}, "Ge 4p": {"electrons_per_atom": 2.0, "centre_eV": null, "lower_mark_eV": null, "upper_mark_eV": -2.8}, "S 3p": {"electrons_per_atom": 4.7, "centre_eV": -3.78, "lower_mark_eV": -6.1, "upper_mark_eV": -1.8}}, "states_at_the_fermi_level_per_eV_per_atom": 0.18, "mean_states_per_eV_per_atom_in_ranges_from_the_fermi_level": {"−1.5 to 0 eV": 0.2, "−0.3 to 0 eV": 0.096, "0 to 0.3 eV": 0.29, "0 to 1.5 eV": 0.48}, "shares_at_the_fermi_level_percent": {"S 3p": 35, "Cr 3d": 33, "Ge 4s": 14, "Sc 3d": 8, "Ge 4p": 1, "the rest": 9}, "states_at_the_fermi_level_per_eV_per_atom_of_its_element": {"Sc 3d": 0.15, "Cr 3d": 0.29, "Ge 4s": 0.25, "Ge 4p": 0.016, "S 3p": 0.11}}, "structure": {"cell": {"a": 6.211, "c": 16.659}, "sites": [["Sc", "3a", 0, 0, 0], ["Cr", "3a", 0, 0, 0.1944], ["Cr", "3a", 0, 0, 0.697], ["Ge", "3a", 0, 0, 0.5017], ["S", "9b", 0.0353, 0.3487, 0.7696], ["S", "9b", 0.044, 0.6922, 0.2666]], "relaxed_in": "r²SCAN", "starting_structure": "a calculated one from the Alexandria database"}, "ground_state": {"method": "r²SCAN", "program": "our DFT code", "energy_above_hull_meV_per_atom": 116, "magnetic_order": "ferromagnetic"}, "notes_on_the_results": {"notes": ["Part of Sc 3d lies far down, among the s bands, which pull its lower mark down to −10.9 eV, and can pull its centre too, which comes out at −4.04 eV, so neither is given as a value.", "Part of Ge 4p lies far down, among the s bands, which pull its lower mark down to −13.9 eV, and can pull its centre too, which comes out at −6.97 eV, so neither is given as a value.", "Within 1.5 eV of the Fermi level the density of states, per eV and atom and averaged over about 0.1 eV, is highest (0.83) at the upper end of that range. Unaveraged, it is under 0.002, as in a gap or a very light band, from about −1.08 to −0.78 eV."]}, "run_times": {"this_property": ["Our DFT code, r²SCAN single point with density of states (10 atoms, 7×7×7 k-mesh, 13×13×13 k-mesh for the density of states, spin-polarised): 87 s on 16 vCPUs (Intel Xeon)."]}}